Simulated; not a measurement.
{"formula": "Ti6PtTe2", "space_group": "P-62m", "property": "relaxed structure and formation energy", "method": {"name": "r²SCAN", "program": "dft", "known_error": "On compounds other than oxides and halides in our tests, it missed measured formation enthalpies by 0.06 eV per atom and volumes by 1.6% on average. Its competing phases and elements may have used any of our builds. Put on one zero, their energies agreed within 0.13 meV per atom in nine of ten, but about one magnetic run in fifty ended in another state."}, "notes": ["A learned potential took the relaxation's first steps, and DFT finished it. No distortion of lower symmetry was looked for, except any that an order of spins or orbitals brings, so the crystal may be unstable against one.", "The values with spin–orbit coupling rest on a further run, with no atom moved. All the others leave it out.", "The hull is built from a list of measured and predicted phases of these elements, in the same method. Most of those were relaxed by a learned potential and then loosely by DFT, which in a few left the potential's cell as it was.", "In our tests the cohesive energies of 22 transition metals missed by 0.4 eV per atom on average, and a compound carries its elements' errors in proportion.", "The states at the Fermi level are averaged over about 0.1 eV.", "A label such as Ti1 counts that element's sites, in the structure's order.", "The formation energy is relative to ω-Ti (lower in r²SCAN than its usual form), fcc Pt and trigonal Te.", "Our list of phases has no other structure of this formula, so none was compared."], "values": {"formation_energy_eV_per_atom": -0.614, "energy_above_hull_meV_per_atom": 89, "cohesive_energy_eV_per_atom": 4.87, "band_gap_eV": 0.0, "states_at_fermi_level_per_eV_per_atom": 0.61, "unenhanced_sommerfeld_coefficient_mJ_per_K2_per_mol_of_atoms": 1.43, "density_g_per_cm3": 7.53, "volume_Å3_per_atom": 18.07, "magnetic_order": "none", "formation_energy_with_spin_orbit_eV_per_atom": -0.611, "band_gap_with_spin_orbit_eV": 0.0, "states_at_fermi_level_with_spin_orbit_per_eV_per_atom": 0.61, "dimensions_of_bonding": 3, "is_polar": false, "nearest_neighbours_Å": {"Ti–Pt": 2.54, "Ti–Te": 2.77}, "neighbours": {"Ti1": "4 Te at 2.83 Å, 1 Pt at 2.95 Å and 6 Ti (2 at 3.07 and 4 at 3.13 Å)", "Ti2": "2 Pt at 2.54 Å, 2 Te at 2.77 Å and 8 Ti (2 at 3.07, 4 at 3.13 and 2 at 3.14 Å)", "Pt": "9 Ti (6 at 2.54 and 3 at 2.95 Å)", "Te": "9 Ti (3 at 2.77 and 6 at 2.83 Å)"}, "shortest_distances_of_other_pairs_Å": {"Pt–Pt": 3.57}, "lowest_mixture_of_other_formulas": [{"formula": "Ti5Te4", "space_group": "I4/m", "share_of_atoms": 0.5, "formation_energy_eV_per_atom": -0.788, "structure_is_from": "the Materials Project"}, {"formula": "Ti3Pt", "space_group": "Pm-3n", "share_of_atoms": 0.444, "formation_energy_eV_per_atom": -0.694, "structure_is_from": "the Materials Project"}, {"formula": "Ti", "share_of_atoms": 0.056}], "energy_above_that_mixture_meV_per_atom": 89}, "structure": {"cell": {"a": 7.251, "c": 3.571}, "sites": [["Ti", "3f", 0.4064, 0, 0], ["Ti", "3g", 0.7501, 0, 0.5], ["Pt", "1a", 0, 0, 0], ["Te", "2d", "1/3", "2/3", 0.5]], "relaxed_in": "r²SCAN", "before_relaxation": {"source": "a calculated one from the Open Quantum Materials Database", "space_group": "P-62m", "cell": {"a": 7.264, "c": 3.572}, "sites": [["Ti", "3f", 0.4037, 0, 0], ["Ti", "3g", 0.7503, 0, 0.5], ["Pt", "1a", 0, 0, 0], ["Te", "2d", "1/3", "2/3", 0.5]]}}, "notes_on_the_results": {"notes": ["Through its 4 Te, Ti1 shares edges with 8 Ti, and corners with 16 Ti (Ti–Te–Ti 68 to 141°). Through its 2 Te, Ti2 shares edges with 2 Ti, and corners with 12 Ti (Ti–Te–Ti 68 to 141°). That count leaves out Pt.", "The relaxed crystal is itself among the listed phases, one built by analogy with a form of Zr₆PtTe₂.", "No lower state came from starting with parallel or opposed spins."]}, "run_times": {"relaxation_and_ground_state": ["The learned potential PET-MAD, first guess at the structure, which DFT may not use (9 atoms): 10 s on 4 vCPUs (Intel Xeon).", "r²SCAN single point, 10 runs (9 atoms): from 10 s (250 k-points, light settings) to 42 s (250 k-points, spin-polarised, light settings) on 4 vCPUs (AMD EPYC), summing to 3.5 min.", "r²SCAN single point, 2 runs (18 atoms, spin-polarised, light settings): 9 s (5×5×5 k-mesh) and 39 s (180 k-points) on 16 vCPUs (AMD EPYC).", "r²SCAN relaxation (9 atoms, 275 k-points, 6 steps): 27 s on 4 vCPUs (AMD EPYC).", "r²SCAN single point with band energies (9 atoms, 396 k-points, bands at 132 k-points): 9 s on 16 vCPUs (Intel Xeon).", "r²SCAN single point with density of states (9 atoms, 128 k-points, 1,024-point k-mesh for the density of states): 21 s on 4 vCPUs (AMD EPYC).", "r²SCAN+SOC single point with density of states (9 atoms, 128 k-points, 1,024-point k-mesh for the density of states): 21 s on 16 vCPUs (AMD EPYC).", "Together these used 39 vCPU-minutes."]}}